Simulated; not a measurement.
{"series": "Ga on Al's site in Al2O3, at each charge, as a scatterer of heat", "what_changes": "the charge", "about": "These values are gathered from the members' own records, and the series may have further members that aren't given here. A pair of members is compared in the methods that have both. The methods disagree on it if two put it in opposite orders, each by more than any stated margin, and it's otherwise too close to tell if one is within that margin. Signs are counted likewise. A percentage is null where the mean size is within the margin. Agreement between methods doesn't show that they're right.", "quantities": [{"quantity": "the thermal resistivity that 1e20 defects per cm³ add at 300 K, in m K/kW", "methods_and_checks": ["Each value is from VASP's force constants in that method, our T-matrix for one defect, and phono3py's Boltzmann equation, with our own sum over the three lowest branches. HSE06 and PBEsol take part of their force constants from r²SCAN, so the three aren't independent. Scattering by free carriers is left out, and for dopants that give them the measured added resistivity is typically four times r²SCAN's. For other impurities r²SCAN's is typically off by a factor of 1.6, either way. Both missed our pass mark of 1.5. Defects nearly always lower the conductivity, so the tally of signs says little here."], "members": [{"member": "a charge of 0", "r²SCAN": 4.29, "HSE06": 4.34, "PBEsol": 4.57}, {"member": "a charge of −2", "note": "In r²SCAN the guest has moved 0.5 Å off the site of the Al that it replaces, so it isn't a plain substitution.", "r²SCAN": 12.2, "HSE06": 12.3, "PBEsol": 12.7}], "agreement": {"all methods": {"on_each_member's_sign": {"agree": 2, "disagree": 0}, "on_each_pair's_order": {"agree": 1, "disagree": 0}}, "HSE06 against r²SCAN": {"on_each_member's_sign": {"agree": 2, "disagree": 0}, "on_each_pair's_order": {"agree": 1, "disagree": 0}, "mean_difference": 0.075, "mean_absolute_difference_as_percent_of_the_mean_size": 0.9, "mean_absolute_difference_in_changes_between_members_as_percent_of_their_mean_size": 0.6}, "PBEsol against r²SCAN": {"on_each_member's_sign": {"agree": 2, "disagree": 0}, "on_each_pair's_order": {"agree": 1, "disagree": 0}, "mean_difference": 0.39, "mean_absolute_difference_as_percent_of_the_mean_size": 4.7, "mean_absolute_difference_in_changes_between_members_as_percent_of_their_mean_size": 2.8}}}, {"quantity": "the fall in the conductivity, as a mean over directions, at 300 K with 1e20 defects per cm³, in per cent", "methods_and_checks": ["Each value is from VASP's force constants in that method, our T-matrix for one defect, and phono3py's Boltzmann equation, with our own sum over the three lowest branches. HSE06 and PBEsol take part of their force constants from r²SCAN, so the three aren't independent. Scattering by free carriers is left out, and for dopants that give them the measured added resistivity is typically four times r²SCAN's. For other impurities r²SCAN's is typically off by a factor of 1.6, either way. Both missed our pass mark of 1.5. Defects nearly always lower the conductivity, so the tally of signs says little here."], "members": [{"member": "a charge of 0", "r²SCAN": 14.3, "HSE06": 13.7, "PBEsol": 14.1}, {"member": "a charge of −2", "note": "In r²SCAN the guest has moved 0.5 Å off the site of the Al that it replaces, so it isn't a plain substitution.", "r²SCAN": 32.2, "HSE06": 31.1, "PBEsol": 31.2}], "agreement": {"margin": 1.0, "all methods": {"on_each_member's_sign": {"agree": 2, "disagree": 0}, "on_each_pair's_order": {"agree": 1, "disagree": 0}}, "HSE06 against r²SCAN": {"on_each_member's_sign": {"agree": 2, "disagree": 0}, "on_each_pair's_order": {"agree": 1, "disagree": 0}, "mean_difference": -0.85, "mean_absolute_difference_as_percent_of_the_mean_size": 3.7, "mean_absolute_difference_in_changes_between_members_as_percent_of_their_mean_size": 2.8}, "PBEsol against r²SCAN": {"on_each_member's_sign": {"agree": 2, "disagree": 0}, "on_each_pair's_order": {"agree": 1, "disagree": 0}, "mean_difference": -0.6, "mean_absolute_difference_as_percent_of_the_mean_size": 2.6, "mean_absolute_difference_in_changes_between_members_as_percent_of_their_mean_size": 4.5}}}, {"quantity": "the guest's mean stiffness against being moved alone, as a change in per cent from that of the atom that it replaces", "methods_and_checks": ["Each value is from VASP's force constants in that method, our T-matrix for one defect, and phono3py's Boltzmann equation, with our own sum over the three lowest branches. HSE06 and PBEsol take part of their force constants from r²SCAN, so the three aren't independent. Scattering by free carriers is left out, and for dopants that give them the measured added resistivity is typically four times r²SCAN's. For other impurities r²SCAN's is typically off by a factor of 1.6, either way. Both missed our pass mark of 1.5."], "members": [{"member": "a charge of 0", "r²SCAN": 1.0, "HSE06": 0.0, "PBEsol": -2.0}, {"member": "a charge of −2", "note": "In r²SCAN the guest has moved 0.5 Å off the site of the Al that it replaces, so it isn't a plain substitution.", "r²SCAN": -56.0, "HSE06": -55.0, "PBEsol": -55.0}], "agreement": {"margin": 2.0, "all methods": {"on_each_member's_sign": {"agree": 1, "disagree": 0, "too_close_to_tell": 1}, "on_each_pair's_order": {"agree": 1, "disagree": 0}}, "HSE06 against r²SCAN": {"on_each_member's_sign": {"agree": 1, "disagree": 0, "too_close_to_tell": 1}, "on_each_pair's_order": {"agree": 1, "disagree": 0}, "mean_difference": 0.0, "mean_absolute_difference_as_percent_of_the_mean_size": 3.5, "mean_absolute_difference_in_changes_between_members_as_percent_of_their_mean_size": 3.5}, "PBEsol against r²SCAN": {"on_each_member's_sign": {"agree": 1, "disagree": 0, "too_close_to_tell": 1}, "on_each_pair's_order": {"agree": 1, "disagree": 0}, "mean_difference": -1.0, "mean_absolute_difference_as_percent_of_the_mean_size": 7.0, "mean_absolute_difference_in_changes_between_members_as_percent_of_their_mean_size": 7.0}}}]}